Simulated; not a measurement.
{"formula": "Ba4Ga4SnSe12", "space_group": "P-42_1c", "property": "the gap in a hybrid whose exact exchange follows the crystal's screening at every distance", "method": {"name": "a range-separated dielectric-dependent hybrid, starting from the crystal as relaxed in r²SCAN+rVV10", "program": "dft", "run_in": "DD-RSH-CAM with spin–orbit coupling", "in_general": "DD-RSH-CAM (Chen et al., 2018, Phys. Rev. Materials 2, 073803) has full exact exchange at short range, and at long range a share 1/ε∞, by r²SCAN. Elements beyond Ni bring spin–orbit coupling, except beside some lanthanides. Zero-point motion is omitted. On 37 semiconductors without O or Cu, at measured cells, its mean error was 0.16 eV, and plain HSE06's 0.22. Many oxides' gaps are 0.5 to 1 eV too wide. The DFT code gives the permittivity, the screening and the levels. Our own scripts fit the range, and find the band edges, taking levels between the k-mesh's points from a like hybrid of shorter range."}, "values": {"band_gap_by_DD-RSH-CAM_in_eV": 2.82, "excess_of_the_least_direct_gap_over_the_band_gap_by_DD-RSH-CAM_in_eV": 0, "electronic_permittivity_by_r²SCAN": 6.0, "inverse_range_of_the_screening_in_Å⁻¹": 1.19}, "structure": {"cell": {"a": 13.663, "c": 6.487}, "sites": [["Ba", "8e", 0.0207, 0.3062, 0.4534], ["Ga", "8e", 0.1431, 0.7556, 0.9477], ["Sn", "2a", 0, 0, 0], ["Se", "8e", 0.0138, 0.6417, 0.9559], ["Se", "8e", 0.0919, 0.8947, 0.7422], ["Se", "8e", 0.1961, 0.794, 0.2924]], "relaxed_in": "r²SCAN+rVV10", "starting_structure": "a measured one from the Crystallography Open Database"}, "notes_on_the_results": {"notes": ["The DFT code calculated the crystal as relaxed in r²SCAN+rVV10, with no atom moved, and made its orbitals self-consistent in the dielectric-dependent hybrid DD-RSH-CAM. Here its share of exact exchange falls from 100% at short range to 16.7% at long range, and the rest is PBE's. The share is half way down when two electrons are 0.40 Å apart.", "The share at long range is the inverse of the electronic permittivity, which by perturbation theory in r²SCAN is 6.00, the mean of the principal values 5.89, 5.89 and 6.23.", "The inverse range, μ = 1.19 Å⁻¹, is fitted to the screening, as calculated at 2778 wavevectors in the random-phase approximation on r²SCAN's bands.", "Band gap in DD-RSH-CAM, with spin–orbit coupling: 2.82 eV, direct, at Γ. Without the coupling the band gap is 2.95 eV."]}, "run_times": {"this_calculation": ["r²SCAN DFPT permittivity and Born charges with their ground state (42 atoms, 12 k-points, further k-points of its own for the field's response): 3.3 min on 16 vCPUs (AMD EPYC).", "RPA@r²SCAN dielectric matrix at one q-point with its ground state (42 atoms, 2 k-points, 5,052 empty bands, 100 eV screening cutoff): 18 min on 16 vCPUs (AMD EPYC).", "DD-RSH-CAM single point (42 atoms, 4 k-points): 4.5 min on 32 vCPUs (AMD EPYC).", "DD-RSH-CAM's screened stand-in single point with band energies (42 atoms, 4 k-points, bands at 6 k-points): 8.1 min on 32 vCPUs (AMD EPYC).", "r²SCAN+SOC single point with band energies (42 atoms, 6 k-points, with a search for the band edges over many further k-points): 6 s on one H100 GPU.", "DD-RSH-CAM+SOC single point (42 atoms, 4 k-points): 1.9 h on 32 vCPUs (AMD EPYC).", "Together these used 74 vCPU-hours and 6 s of an H100."]}}